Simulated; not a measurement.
{"formula": "C12H12Cl2N2Zn", "space_group": "P2_1/m", "property": "effective masses", "method": {"name": "r²SCAN+rVV10 without spin–orbit coupling or phonons, as the bare bands' conductivity masses, averaged over each edge's carriers at 300 K", "program": "The DFT code and BoltzTraP2 26.3.1"}, "notes": ["A carrier's mass is the harmonic mean over directions.", "The distance to the next band is the least at one k-point, among the states within 0.1 eV of the edge.", "Values are capped at 50 mₑ. A heavier mass is only rough, and the interpolation's noise can make it far too light.", "Coordinates of k are in the reciprocal axes of the conventional cell.", "The remaining notes are on the crystal's structure and ground state.", "In a crystal of molecules, the gap in r²SCAN+rVV10 was typically 35 to 45% narrower than by G₀W₀ in our tests."], "values": {"electron_mass_mₑ": 12, "electron_masses_by_direction_mₑ": {"along b": 4.6, "at 2° from c": 36, "at 2° from the normal to the bc plane": "over 50"}, "electron_density_of_states_mass_mₑ": 11, "effective_density_of_conduction_states_at_300_K_per_cm3": 9.1e+20, "conduction_bottom_at": "near k = (0.26, 0, 0.33)", "distance_to_the_next_conduction_band_eV": 0.0, "hole_mass_mₑ": 3.6, "hole_masses_by_direction_mₑ": {"along b": 1.8, "at 6° from a": 4.3, "at 6° from the normal to the ab plane": 27}, "hole_density_of_states_mass_mₑ": 4.6, "effective_density_of_valence_states_at_300_K_per_cm3": 2.5e+20, "valence_top_at": "zone-boundary point k = (0.5, 0, −0.5)", "distance_to_the_next_valence_band_eV": 0.07}, "structure": {"cell": {"a": 7.424, "b": 11.218, "c": 7.893, "beta": 108.59}, "sites": [["N", "4f", 0.2176, 0.1315, 0.4341], ["H", "4f", 0.0582, 0.0006, 0.7924], ["H", "4f", 0.0738, 0.6351, 0.2526], ["H", "4f", 0.1457, 0.5165, 0.1416], ["H", "4f", 0.2887, 0.6547, 0.5553], ["H", "4f", 0.4971, 0.5621, 0.8322], ["H", "4f", 0.5212, 0.1595, 0.8524], ["Zn", "2e", 0.1009, 0.25, 0.233], ["C", "4f", 0.0848, 0.5385, 0.2471], ["C", "4f", 0.2047, 0.0123, 0.421], ["C", "4f", 0.3031, 0.5589, 0.5652], ["C", "4f", 0.327, 0.1841, 0.5857], ["C", "4f", 0.4182, 0.5063, 0.721], ["C", "4f", 0.4317, 0.117, 0.732], ["Cl", "2e", 0.2575, 0.25, 0.0373], ["Cl", "2e", 0.7885, 0.25, 0.12]], "relaxed_in": "r²SCAN+rVV10", "starting_structure": "a measured one from the Crystallography Open Database"}, "ground_state": {"method": "r²SCAN+rVV10", "program": "dft", "energy_above_hull_meV_per_atom": 150, "magnetic_order": "none"}, "notes_on_the_results": {"notes": ["The conduction band comes within 0.02 eV of its bottom at the zone-boundary point k = (0.5, 0, −0.5) too.", "Electrons, whose edge lies at a point near k = (0.26, 0, 0.33): 4.61 mₑ along b, 35.8 at 2° from c and 71 at 2° from the normal to the bc plane, with a harmonic mean of 11.6. Their band comes within 0.02 eV of that edge at the zone-boundary point k = (0.5, 0, −0.5), where the gap counts as direct. Their density-of-states mass, with all bands and valleys, is 11.0 mₑ. At the edge's own wavevector, the next band lies 0.09 eV higher. Among the states within 0.1 eV of the edge, that vertical distance falls to zero.", "The remaining notes are on the crystal's structure and ground state.", "Its volume ends 6% smaller than in the measured structure from which it began. The calculation leaves out thermal and zero-point expansion."], "on_the_method": {"known_error": "We have no test on crystals of molecules or on bands as narrow as its electrons' and holes', whose masses depend strongly on the functional, and whose real carriers often hop as small polarons."}}, "run_times": {"this_property": ["r²SCAN+rVV10 single point with band energies, 7 runs (58 atoms, 20 k-points): from 8 s (bands at 1 k-point) to 66 s (bands at 320 k-points) on 16 vCPUs, summing to 3.8 min.", "BoltzTraP2, band interpolation and Boltzmann transport (58 atoms, 8 bands, 493 irreducible k-points): 12 s on 4 vCPUs (Intel Xeon).", "Together these used 61 vCPU-minutes."]}}